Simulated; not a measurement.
{"formula": "CuMgMn3O8", "space_group": "Cm", "property": "electronic permittivity and Born charges", "method": {"name": "HSE06 perturbation theory, with the ions held, on the structure from r²SCAN+U (U = 1.7 eV on Mn), in its magnetic order", "program": "dft", "known_error": "In our tests of HSE06 on 15 magnetic insulators, beside four in which it gave no value or didn't finish, the electronic permittivity was typically 6% from the measured one, and no crystal's mean error was much over 10%, except in two compounds of Eu, whose values were 20 and 51% too high."}, "notes": ["The indices and the reflectance, at normal incidence, hold well below the gap and above the vibrations, and the polarisability is by Clausius and Mossotti's relation. A single permittivity is a mean over directions, and the single index and the reflectance follow from the mean electronic permittivity. The principal indices are listed lowest first, and the birefringence is their spread.", "Tensors have x along a and y in the plane of a and b, and a Born tensor is that of the atom at its site's listed position, with a row for each direction of the field. An element's sites are numbered in the structure's order.", "The structure's stability wasn't tested in HSE06.", "The remaining notes are on the crystal's structure and ground state.", "r²SCAN binds monovalent Cu in oxides too weakly against divalent Cu and the metal, by about 0.1 eV for each Cu atom in our test against measurement. So it makes Cu₂O unstable against CuO and Cu, though the real one is stable.", "r²SCAN+U can choose the wrong magnetic order, or give one to a crystal that really has none."], "caution": "Some of these results are doubtful; see the notes after them.", "structure": {"cell": {"a": 10.619, "b": 5.732, "c": 5.728, "beta": 126.55}, "sites": [["Cu", "2a", 0, 0, 0], ["Mg", "2a", 0.3851, 0, 0.6404], ["Mn", "2a", 0.9979, 0, 0.4877], ["Mn", "4b", 0.2501, 0.2554, 0.9957], ["O", "2a", 0.2616, 0, 0.2228], ["O", "2a", 0.2299, 0, 0.743], ["O", "2a", 0.7749, 0, 0.2476], ["O", "2a", 0.7296, 0, 0.7686], ["O", "4b", 0.0224, 0.2249, 0.7657], ["O", "4b", 0.4691, 0.2778, 0.2208]], "relaxed_in": "r²SCAN+U (U = 1.7 eV on Mn)", "starting_structure": "a calculated one from the Materials Project"}, "values": {"electronic_permittivity": 5.16, "refractive_index": 2.27, "principal_refractive_indices": [2.028, 2.361, 2.405], "birefringence": 0.377, "reflectance_below_the_gap": 0.151, "electronic_polarisability_Å3_per_formula_unit": 19.4, "electronic_permittivity_tensor": [[4.27, 0, 0.46], [0, 5.78, 0], [0.46, 0, 5.42]], "born_charges_e": [{"site": "Cu", "mean": 1.99, "tensor": [[3.11, 0, -0.88], [0, 1.25, 0], [-0.91, 0, 1.6]]}, {"site": "Mg", "mean": 2.22, "tensor": [[2.45, 0, -0.23], [0, 2.1, 0], [-0.18, 0, 2.12]]}, {"site": "Mn1", "mean": 3.95, "tensor": [[1.9, 0, 0.87], [0, 3.19, 0], [0.22, 0, 6.75]]}, {"site": "Mn2", "mean": 4.03, "tensor": [[2.63, 0.98, 1.12], [1.83, 6.11, 0.31], [1.39, 1.01, 3.36]]}, {"site": "O1", "mean": -2.39, "tensor": [[-1.51, 0, 0.32], [0, -3.9, 0], [0.1, 0, -1.75]]}, {"site": "O2", "mean": -2.31, "tensor": [[-1.61, 0, -0.51], [0, -2.76, 0], [-0.54, 0, -2.55]]}, {"site": "O3", "mean": -1.75, "tensor": [[-0.9, 0, -0.59], [0, -2.23, 0], [-0.57, 0, -2.11]]}, {"site": "O4", "mean": -1.87, "tensor": [[-1.12, 0, 0.13], [0, -3.44, 0], [0.07, 0, -1.03]]}, {"site": "O5", "mean": -2.22, "tensor": [[-2.11, -0.18, -0.39], [-0.35, -1.88, -0.72], [-0.27, -0.85, -2.68]]}, {"site": "O6", "mean": -1.73, "tensor": [[-1.67, -0.33, -0.28], [-0.37, -1.33, -0.78], [-0.22, -0.79, -2.19]]}]}, "ground_state": {"method": "r²SCAN+U", "program": "dft", "energy_above_hull_meV_per_atom": 68, "magnetic_order": "antiferromagnetic"}, "notes_on_the_results": {"notes": ["Where the gap without exact exchange is narrow or closed, as it is here, HSE06's electronic permittivity can be far off.", "The remaining notes are on the crystal's structure and ground state.", "In rougher runs, whose k-points may differ, another magnetic order lies only 1.9 meV per Cu or Mn atom above the one that is given, and has a gap in r²SCAN+U that is about 0.3 eV narrower.", "The crystal has moments on Cu, which has no U, and in our tests on such compounds the gap in r²SCAN+U was typically a third of HSE06's."]}, "run_times": {"this_property": ["HSE06 single point (26 atoms, 30 k-points, spin-polarised): 72 s on 16 vCPUs (Intel Xeon).", "HSE06 DFPT permittivity and Born charges with their ground state (26 atoms, 30 k-points, further k-points of its own for the field's response, spin-polarised): 8.2 min on 32 vCPUs (Intel Xeon).", "Together these used 4.7 vCPU-hours."]}}